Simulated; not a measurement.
{"formula": "Ca3S2Cl2", "space_group": "C2/m", "property": "refractive index and optical absorption", "method": {"name": "r²SCAN+rVV10 by independent particles, moved to HSE06's gap, without excitons, local fields, phonons or spin–orbit coupling", "program": "dft", "known_error": "In our tests on 54 crystals with direct gaps over 1.2 eV, it missed the refractive index measured below the gap by 3% on average, while Abbe numbers were about a quarter too high, and absorption near the edge was often only half the measured."}, "notes": ["Coordinates of k are in the reciprocal axes of the conventional cell.", "The remaining notes are on the crystal's structure and ground state.", "The gap in r²SCAN+rVV10 is typically 20 to 30% too narrow, by our tests."], "values": {"refractive_index_at_long_wavelengths": 1.88, "electronic_permittivity": 3.52, "refractive_index_at_589_nm": 1.92, "refractive_index_at_589_nm_by_polarisation": {"at 39° from c": 1.88, "at 26° from a": 1.94, "along b": 1.96}, "birefringence_at_long_wavelengths": 0.066, "birefringence_at_589_nm": 0.078, "abbe_number": 26, "onset_of_direct_absorption_at_1_per_μm_eV": 4.61, "onset_above_band_gap_eV": 0.31, "onset_of_direct_absorption_at_10_per_μm_eV": 4.89, "direct_absorption_at_589_nm_per_μm": 0, "efficiency_of_an_ideal_solar_cell_0.5_μm_thick_by_direct_absorption_percent": 0.0}, "structure": {"cell": {"a": 13.365, "b": 3.983, "c": 7.075, "beta": 102.65}, "sites": [["Ca", "2a", 0, 0, 0], ["Ca", "4i", 0.2322, 0, 0.7585], ["S", "4i", 0.377, 0, 0.1091], ["Cl", "4i", 0.1445, 0, 0.3612]], "relaxed_in": "r²SCAN+rVV10", "starting_structure": "a calculated one from the Alexandria database"}, "ground_state": {"method": "r²SCAN+rVV10", "program": "dft", "energy_above_hull_meV_per_atom": 64, "magnetic_order": "none"}, "notes_on_the_results": {"notes": ["Every transition is moved up by 0.74 eV, which makes the least direct gap 4.57 eV, as in HSE06. The band gap in HSE06 is 4.30 eV, and without phonons nothing is absorbed between the two.", "The transition across r²SCAN+rVV10's least direct gap, at the zone-boundary point k = (1, 0, 0), is forbidden or nearly so: its Kane energy 2|p|²/m is under 0.01 eV. The first transition at that point whose mean Kane energy is 1 eV or more lies 0.07 eV higher.", "Some polarisation reaches 1 per μm at 4.59 eV, and at 5.38 eV all of them do, a spread of 0.79 eV. The first polarisation lies along b and the last at 35° from c, 90° apart.", "Up to 12 eV, the mean ε₂, smoothed by 0.1 eV, has peaks of 4.6 at 7.5 eV and 4.8 at 8.6 eV.", "The onsets share the error of HSE06's gap. In our tests on crystals other than halides to which it gave 4 to 6 eV, HSE06 missed 14 measured band gaps by 0.4 eV on average, nearly always too narrow, and 28 edges of absorption by as much, either way."]}, "run_times": {"this_property": ["HSE06 single point with band energies (7 atoms, 36 k-points, bands at 4 k-points): 15 s on 16 vCPUs (Intel Xeon).", "r²SCAN+rVV10 single point with independent-particle optics (7 atoms, 96 k-points, 48-point k-mesh for the optics, 77 bands, k·p interpolation between the k-points): 66 s on 4 vCPUs (Intel Xeon).", "r²SCAN+rVV10 single point with independent-particle optics (7 atoms, 96 k-points, 1 k-point for the optics, 33 empty bands): 24 s on 4 vCPUs (Intel Xeon).", "Together these used 10 vCPU-minutes."]}}